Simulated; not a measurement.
{"molecule": "NiCpF", "what": "The cross section and rate for the ionisation of (cyclopentadienyl)fluoronickel by electrons, with its polarisability, in the gas", "formula": "C5H5FNi", "ligands": {"Cp": "cyclopentadienyl"}, "about": "Each species is calculated as one molecule in vacuum, in its lowest form found. Molecules are chosen to fill series, and some have never been made.", "series": ["The ions of MCpF, in the gas", "The ions of NiFX, in the gas", "The ions of NiCpX, in the gas", "The ions of NiCp₂₋ₙFₙ, in the gas"], "method": {"structure": "The lowest form found of the neutral, a triplet, from starts that the learned potential OrbMol-v2 proposed. It was relaxed in ωB97X-D3(BJ), in PySCF.", "cross_section": "The binary-encounter-Bethe (BEB) model of Kim and Rudd (Phys. Rev. A 50, 3954), a formula with no fitted constant, on the binding and kinetic energies of Hartree–Fock orbitals from PySCF 2.15.1. Those are in def2-TZVP. The level with the largest share (92%) of the orbital that ωB97X-D3(BJ)'s ion lacks is moved to ωB97M-V's vertical ionisation energy, as is any that lies above that, and the others keep Hartree–Fock's energies, which are often too deep. The rates depend strongly on those levels, so they're rougher than the peak. It's the total over all the ions that a collision gives, but leaves out excitation followed by autoionisation. Orbitals of like energies are listed together. Atoms beyond Ne have that basis uncontracted, and SBKJC core potentials, after Huo and Kim (Chem. Phys. Lett. 319, 576). Ionisation from those cores is left out.", "on_G₀W₀'s_levels": "The same sum, on ωB97X-D3(BJ)'s orbitals in that basis, with their binding energies from PySCF's G₀W₀ (density-fitted, by analytic continuation), and with no level moved. Each estimates a band of the photoelectron spectrum, without spin–orbit coupling, though beyond about 20 eV a real band often breaks up into satellites. Levels that DFT puts deeper than 40 eV only keep DFT's energies, and are marked so. A level's make-up is Löwdin's, in the free atoms' orbitals. Each spin has levels of its own, which only roughly stand for the ion's multiplets.", "dipole_and_polarisability": "ωB97M-V without its VV10 term, in PySCF, with all electrons in x2c-TZVPPall and diffuse functions. The polarisability is the electronic part alone, from the dipole in small static fields."}, "checks_against_measurements": ["On 1 measured peak cross section of a transition metal's compound, BEB on Hartree–Fock's levels is off by 0.30 Å² (2.0%), but that is too few to judge. BEB on G₀W₀'s levels is off by 9.7%.", "The rates, and the cross sections away from the peak, aren't checked.", "On 23 measured first photoelectron bands of transition metals' compounds (mostly closed shells), G₀W₀ is off by a mean of 0.25 eV (2.6%) and at most 0.7 eV, which passes the limit of 5% that was set beforehand. Their deeper levels aren't checked.", "On 16 measured polarisabilities (of hydrides, halides, three metallocenes and OsO4), ωB97M-V is off by a mean of 0.31 Å³ (3.6%), which passes the limit of 6% that was set beforehand, as do its trends. It had no case like this one, so this counts as unchecked."], "doubts": ["Some of these results are doubtful; see the notes after them."], "vertical_ionisation_energy_eV": {"ωB97M-V": 9.02, "PBE0-D3(BJ)": 8.96, "r²SCAN-D4": 8.66, "B2GP-PLYP-D3(BJ)": 9.2, "CCSD(T)": 8.99}, "Hartree–Fock_orbitals_[binding_eV,kinetic_eV,electrons]": [[9.2, 37.9, 1, "moved to the ionisation energy"], [9.4, 38.3, 1], [9.9, 34.3, 2], [14.3, 124.1, 1], [14.7, 87.5, 4], [14.7, 99.4, 1], [14.9, 42.7, 2], [15.0, 38.3, 2], [15.7, 38.3, 4], [15.7, 47.0, 2], [16.8, 206.8, 2], [18.4, 151.2, 1], [18.9, 228.4, 2], [19.3, 110.2, 1], [20.3, 57.3, 1], [20.8, 38.9, 2], [20.8, 127.7, 1], [20.9, 60.8, 2], [21.4, 224.9, 2], [26.9, 41.6, 2], [27.1, 46.5, 2], [32.9, 38.4, 2], [39.6, 105.3, 2], [86.5, 125.6, 3], [93.6, 127.6, 3], [133.1, 66.2, 1], [139.1, 66.9, 1], [306.2, 435.9, 10], [712.5, 1013.4, 2]], "BEB_cross_section_Å²": {"10 eV": 0.134, "12 eV": 0.701, "15 eV": 1.49, "20 eV": 3.82, "30 eV": 7.77, "50 eV": 11.6, "70 eV": 12.8, "100 eV": 13.0, "200 eV": 11.1, "500 eV": 7.06, "1000 eV": 4.44}, "its_peak": {"eV": 89, "Å²": 13.1}, "BEB_rate_coefficient_for_Maxwellian_electrons_m³_per_s": {"kT = 2 eV": {"value": 3.3e-16, "with_the_methods'_highest_and_lowest_ionisation_energies": [3.1e-16, 3.5e-16]}, "kT = 3 eV": {"value": 2.4e-15, "with_the_methods'_highest_and_lowest_ionisation_energies": [2.3e-15, 2.5e-15]}, "kT = 5 eV": {"value": 1.5e-14, "with_the_methods'_highest_and_lowest_ionisation_energies": [1.5e-14, 1.5e-14]}, "kT = 10 eV": {"value": 7.9e-14, "with_the_methods'_highest_and_lowest_ionisation_energies": [7.9e-14, 8e-14]}}, "on_G₀W₀'s_levels": {"G₀W₀_levels_[binding_eV,kinetic_eV,electrons,make-up]": [[9.0, 65.8, 2, "85% C 2p"], [10.0, 54.4, 2, "80% C 2p"], [10.4, 173.6, 1, "56% Ni 3d, 32% F 2p"], [10.4, 228.2, 2, "96% Ni 3d"], [11.3, 159.3, 1, "45% F 2p, 44% Ni 3d"], [11.8, 230.0, 2, "93% Ni 3d"], [12.3, 102.3, 2, "78% F 2p"], [12.6, 84.8, 2, "89% F 2p"], [13.6, 100.4, 1, "41% F 2p, 31% C 2p"], [13.9, 39.1, 2, "77% C 2p"], [13.9, 86.5, 2, "49% C 2p, 21% Ni 3d"], [14.0, 46.0, 2, "73% C 2p"], [14.0, 110.9, 1, "35% C 2p, 31% Ni 3d"], [14.6, 37.4, 2, "69% C 2p, 26% H 1s"], [14.6, 150.5, 2, "58% Ni 3d, 24% C 2p"], [14.7, 59.0, 1, "60% C 2p"], [14.9, 69.0, 1, "57% C 2p"], [18.4, 31.0, 2, "54% C 2p, 29% H 1s"], [18.8, 37.8, 4, "48% C 2p, 25% C 2s"], [23.4, 43.2, 4, "55% C 2s, 30% C 2p"], [28.0, 39.0, 2, "62% C 2s, 26% C 2p"], [33.7, 106.9, 2, "94% F 2s"], [74.4, 125.2, 3, "100% Ni 3p", "DFT's"], [77.1, 126.5, 3, "100% Ni 3p", "DFT's"], [115.4, 65.9, 1, "99% Ni 3s", "DFT's"], [118.0, 66.4, 1, "99% Ni 3s", "DFT's"], [280.4, 435.4, 10, "99% C 1s", "DFT's"], [671.4, 1012.9, 2, "100% F 1s", "DFT's"]], "BEB_cross_section_Å²": {"10 eV": 0.104, "12 eV": 0.587, "15 eV": 1.79, "20 eV": 4.63, "30 eV": 9.22, "50 eV": 13.6, "70 eV": 15.0, "100 eV": 15.3, "200 eV": 13.2, "500 eV": 8.47, "1000 eV": 5.35}, "its_peak": {"eV": 92, "Å²": 15.4}, "BEB_rate_coefficient_for_Maxwellian_electrons_m³_per_s": {"kT = 2 eV": 3.3e-16, "kT = 3 eV": 2.6e-15, "kT = 5 eV": 1.7e-14, "kT = 10 eV": 9.4e-14}, "agreement": "Its first level, at 8.99 eV, is within 1% of ωB97M-V's vertical ionisation energy. Its peak is 18% above that on Hartree–Fock's levels, and its rate at kT = 3 eV is 10% above theirs."}, "in_ωB97M-V": {"dipole_moment_D": 3.69, "mean_polarisability_Å³": 10.9}, "atoms_in_ωB97X-D3(BJ)_Å": "Ni 0.000 0.000 0.000; C -0.896 -0.701 -1.821; C -1.562 0.478 -1.393; C -2.132 0.222 -0.119; C -1.819 -1.115 0.241; C -1.055 -1.685 -0.811; H -0.339 -0.818 -2.738; H -1.599 1.415 -1.929; H -2.681 0.930 0.485; H -2.087 -1.602 1.167; H -0.642 -2.683 -0.826; F 1.484 0.564 0.772", "notes_on_the_results": {"doubts": ["In ωB97M-V, NiCpF⁺ at the neutral's structure is a mixture of spins (⟨S²⟩ is 1.27, against 0.75 for a pure doublet), and no energy is corrected for that."]}, "run_times": ["ωB97X-D3(BJ) relaxations of a neutral species, with its vibrations, and its single points in four functionals and with spin–orbit coupling, and its ions at that structure, its Hartree–Fock orbitals and its dipole in small fields, in PySCF (12 atoms): 2,125 s on 8 vCPUs (Intel Xeon).", "ωB97X-D3(BJ) single points of a neutral and its cation, with the neutral's Hartree–Fock orbitals and G0W0 levels, in PySCF (12 atoms): 353 s on 4 vCPUs (Intel Xeon)."]}